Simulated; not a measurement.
{"material": "NiBi₂ on ZnO(000-1)", "family": "contacts to zinc oxide and gallium oxide", "design": {"semiconductor": "ZnO", "face": "(000-1)", "contact": "NiBi2"}, "name": "NiBi₂ on ZnO(000-1)", "semiconductor": "ZnO", "semiconductor_face": "(000-1)", "contact": "NiBi2", "contact_structure": "relaxed from COD 4003075", "contact_space_group": "C2/m", "spin": "none, so any magnetic order is left out", "terminating_element": null, "segregated_element": null, "method": "Periodic cells of alternating semiconductor and contact, each with two interfaces and its own orientation of the contact, which takes the strain. The learned potential PET-MAD chose each cell's endings and arrangement. Our DFT code then relaxed all but the semiconductor's middle in r²SCAN (PAW, 480 eV). A barrier joins r²SCAN's Fermi level to the bulk's HSE06 band edges through the electrostatic potential in that middle, with spin–orbit coupling in the valence edge. It is the named face's, and the interface energy is the mean of that face's and the opposite one's. The interface energy is against the bulk semiconductor and the strained contact, whose strain energy is the learned potential's, at the chemical potentials given, which are in the middle of any range that is left free, and against the pure element for any added atoms. That with no reservoir has each cell at the potentials that favour it least, of those that the two crystals allow. A relaxation has settled once its forces are under 0.12 eV/Å and the next step promises under 0.03 eV, or once they are under 0.35 eV/Å and two steps have gained under 0.03 eV.", "check_against_measurements": {"summary": "This method failed its comparison with measurements on such contacts. Against published electron barriers of 28 contacts on ZnO and β-Ga₂O₃, it was 0.57 eV off (root mean square), and 0.28 eV too low on average. The difference between two contacts was 0.75 eV off, which is worse than the 0.25 eV of predicting none, as it makes barriers vary with the metal far more than measured ones do. Compounds and interface energies are unchecked. That comparison came before the search was made to favour stoichiometric faces, and a rerun of most of its cases was still worse than predicting none. The calculated gaps of ZnO and β-Ga₂O₃ are only 2.50 and 4.19 eV, against a measured 3.35 (as quoted in Allen's thesis, University of Canterbury, 2008) and 4.88 (as quoted by Mock et al., Physical Review B 96, 245205, 2017), so hole barriers are probably too low. So these values are this method's, and aren't known to be a real contact's.", "properties": {}}, "notes": ["on this polar face the barrier is rough, as the potential's slope in the semiconductor's middle is followed in a straight line to the face", "every interface is clean and at 0 K; the search lets the outer 3 to 4 Å of each crystal mix, which for a reactive metal can take up most or all of the contact, as that may be only 11 Å thick", "the search is short and can miss the lowest arrangement, and the barriers have no image lowering or band bending", "the k-mesh is shifted to leave out the zone's centre, so states at a band's very edge aren't sampled; a negative barrier means that the Fermi level lies in the band, and its size is rough", "VASP supplied the band edges' small steps from the k-mesh to the true extrema, and the spin–orbit shift", "in choosing the cells, any more or less O than a stoichiometric face has was priced at whichever end of the semiconductor's range of chemical potentials favours it least", "the search could add or remove outer atoms, so the element that meets the contact needn't be the one that usually ends this face"], "electron_barrier_eV": 0.96, "hole_barrier_eV": 1.54, "hse06_band_gap_eV": 2.5, "interface_energy_J_per_m2": 1.08, "interface_energy_with_no_reservoir_J_per_m2": 1.08, "values_are": "means over the cells", "cells_without_a_result": 0, "barrier_standard_error_eV": 0.19, "barrier_standard_error_is": "from the 0.27 eV by which such a contact's cells usually scatter", "chemical_potentials_against_the_elements_eV": {"Zn": -1.64, "O": -1.64, "Ni": 0.02, "Bi": 0.02}, "cells": [{"contact_face": "(001)", "contact_strains_percent": [-3.1, -5.5], "area_angstrom2": 72.7, "formula": "Bi36Ni19O72Zn72", "electron_barrier_eV": 0.85, "hole_barrier_eV": 1.65, "interface_energy_J_per_m2": 1.04, "rough_electron_barrier_at_the_opposite_face_eV": -0.57, "k_mesh": [4, 2, 1], "largest_force_eV_per_angstrom": 0.075, "relaxation_settled": true, "thickest_mixed_layer_angstrom": 0.0, "contact_atoms": 55, "contact_atoms_over_3.6_angstrom_from_the_semiconductors": 40, "structure_from_the_learned_potential": {"lattice_angstrom": [[-3.239, 5.61, 0.0], [-8.097, -8.415, 0.0], [1.732, 1.684, 41.276]], "species": ["Bi", "Bi", "Bi", "Ni", "Ni", "Ni", "Ni", "Ni", "Ni", "Bi", "Bi", "Bi", "Bi", "Bi", "Bi", "Zn", "Zn", "Zn", "Zn", "Zn", "O", "O", "Zn", "O", "Zn", "Zn", "O", "O", "O", "O", "O", "Zn", "Zn", "Zn", "Zn", "Zn", "Zn", "Zn", "Zn", "O", "O", "O", "O", "O", "O", "O", "O", "Zn", "Zn", "Zn", "Zn", "Zn", "Zn", "Zn", "Zn", "O", "O", "O", "O", "O", "O", "O", "O", "Zn", "Zn", "Zn", "Zn", "Zn", "Zn", "Zn", "Zn", "O", "O", "O", "O", "O", "O", "O", "O", "Zn", "Zn", "Zn", "Zn", "Zn", "Zn", "Zn", "Zn", "O", "O", "O", "O", "O", "O", "O", "O", "Zn", "Zn", "Zn", "Zn", "Zn", "Zn", "Zn", "Zn", "O", "O", "O", "O", "O", "O", "O", "O", "Zn", "Zn", "Zn", "Zn", "Zn", "Zn", "Zn", "Zn", "O", "O", "O", "O", "O", "O", "O", "O", "Zn", "Zn", "Zn", "Zn", "Zn", "Zn", "Zn", "Zn", "O", "O", "O", "O", "O", "O", "O", "O", "Zn", "Zn", "Zn", "Zn", "Zn", "Zn", "Zn", "Zn", "O", "O", "O", "O", "O", "O", "O", "O", "Ni", "Bi", "Bi", "Bi", "Bi", "Bi", "Bi", "Ni", "Ni", "Ni", "Ni", "Ni", "Ni", "Bi", "Bi", "Bi", "Bi", "Bi", "Bi", "Bi", "Bi", "Bi", "Bi", "Bi", "Bi", "Ni", "Ni", "Ni", "Ni", "Ni", "Ni", "Bi", "Bi", "Bi", "Bi", "Bi", "Bi", "Bi", "Bi", "Bi"], "cartesian_positions_angstrom": [[-2.192, -0.659, -15.927], [-9.743, -2.454, -15.819], [-6.003, -1.574, -15.813], [-0.713, 1.642, -15.765], [-4.566, 0.658, -15.757], [-8.295, -0.189, -15.641], [-2.705, 1.392, -14.289], [-7.02, -6.0, -14.011], [-6.448, 0.389, -13.928], [-4.949, 2.53, -13.546], [-5.475, -3.934, -13.494], [-9.391, -4.957, -13.481], [-4.137, -0.548, -13.198], [-0.499, 0.46, -13.237], [-8.053, -1.487, -13.142], [-6.465, 0.057, -10.992], [-6.483, -5.615, -10.963], [-9.706, -5.578, -10.761], [-4.852, 2.814, -10.758], [-3.272, 0.025, -10.539], [-6.431, -1.802, -10.157], [-4.854, -4.718, -10.174], [-4.859, -2.836, -10.667], [-8.037, -4.682, -10.136], [-0.016, 0.016, -10.463], [-8.07, -2.789, -10.498], [-9.715, -1.826, -10.104], [-3.239, 3.734, -10.089], [-3.239, -1.882, -10.104], [-4.92, 0.956, -10.094], [-1.656, 0.986, -10.053], [-4.855, -4.696, -8.172], [-8.068, -4.686, -8.113], [-4.898, 0.944, -8.095], [-3.236, 3.728, -8.065], [-6.449, -1.835, -8.124], [-9.707, -1.836, -8.068], [-3.237, -1.882, -8.079], [-1.64, 0.962, -8.026], [-8.078, -2.796, -7.563], [-4.864, -2.824, -7.547], [-3.237, 5.62, -7.534], [-3.263, 0.002, -7.527], [-9.696, -5.58, -7.5], [-4.856, 2.808, -7.499], [-6.461, -5.592, -7.5], [-6.495, 0.005, -7.501], [-8.088, -2.801, -5.541], [-6.484, 0.0, -5.506], [-4.862, 2.805, -5.497], [-6.469, -5.601, -5.503], [-4.863, -2.811, -5.535], [-3.249, -0.001, -5.511], [-9.709, -5.598, -5.494], [0.004, 0.005, -5.512], [-9.708, -1.87, -4.933], [-4.856, -4.668, -4.915], [-3.247, -1.869, -4.928], [-8.09, -4.662, -4.923], [-6.475, -1.872, -4.929], [-4.861, 0.936, -4.92], [-3.24, 3.746, -4.924], [-1.622, 0.938, -4.932], [-9.716, -1.87, -2.929], [-4.858, -4.675, -2.929], [-3.239, -1.87, -2.929], [-8.097, -4.675, -2.929], [-6.478, -1.87, -2.929], [-4.858, 0.935, -2.929], [-3.239, 3.74, -2.929], [-1.619, 0.935, -2.929], [-8.097, -2.805, -2.296], [-6.478, 0.0, -2.296], [-4.858, 2.805, -2.296], [-6.478, -5.61, -2.296], [-4.858, -2.805, -2.296], [-3.239, 0.0, -2.296], [-9.716, -5.61, -2.296], [0.0, 0.0, -2.296], [-8.097, -2.805, -0.316], [-6.478, 0.0, -0.316], [-4.858, 2.805, -0.316], [-6.478, -5.61, -0.316], [-4.858, -2.805, -0.316], [-3.239, 0.0, -0.316], [-9.716, -5.61, -0.316], [0.0, 0.0, -0.316], [-9.716, -1.87, 0.316], [-4.858, -4.675, 0.316], [-3.239, -1.87, 0.316], [-8.097, -4.675, 0.316], [-6.478, -1.87, 0.316], [-4.858, 0.935, 0.316], [-3.239, 3.74, 0.316], [-1.619, 0.935, 0.316], [-9.716, -1.87, 2.296], [-4.858, -4.675, 2.296], [-3.239, -1.87, 2.296], [-8.097, -4.675, 2.296], [-6.478, -1.87, 2.296], [-4.858, 0.935, 2.296], [-3.239, 3.74, 2.296], [-1.619, 0.935, 2.296], [-8.097, -2.805, 2.929], [-6.478, 0.0, 2.929], [-4.858, 2.805, 2.929], [-6.478, -5.61, 2.929], [-4.858, -2.805, 2.929], [-3.239, 0.0, 2.929], [-9.716, -5.61, 2.929], [0.0, 0.0, 2.929], [-8.085, -2.808, 4.912], [-6.497, -0.013, 4.91], [-4.861, 2.806, 4.904], [-6.472, -5.616, 4.908], [-4.873, -2.814, 4.908], [-3.251, -0.001, 4.904], [-9.709, -5.606, 4.906], [0.019, -0.002, 4.91], [-9.695, -1.868, 5.55], [-4.864, -4.675, 5.569], [-3.253, -1.877, 5.512], [-8.083, -4.675, 5.541], [-6.476, -1.873, 5.579], [-4.88, 0.931, 5.508], [-3.238, 3.735, 5.515], [-1.617, 0.929, 5.482], [-4.923, 0.928, 7.479], [-9.666, -1.872, 7.536], [-3.264, -1.88, 7.483], [-4.872, -4.673, 7.552], [-1.612, 0.917, 7.452], [-6.472, -1.877, 7.57], [-3.239, 3.726, 7.501], [-8.063, -4.686, 7.52], [-9.698, -5.626, 8.064], [-11.317, -2.8, 8.055], [-4.882, 2.802, 8.078], [-3.267, 0.009, 8.017], [-8.074, -2.836, 8.212], [-6.468, -5.622, 8.221], [-4.847, -2.808, 8.217], [-6.507, -0.009, 8.194], [-8.097, -8.369, 10.027], [-9.69, -5.713, 10.029], [-4.918, 2.754, 10.06], [-3.335, 0.117, 9.965], [-8.06, -2.887, 10.204], [-6.455, -5.64, 10.218], [-4.808, -2.789, 10.204], [-6.518, 0.037, 10.199], [-3.228, 3.72, 10.454], [-1.646, 0.862, 10.624], [-8.133, -4.773, 10.836], [-3.187, -1.751, 10.741], [-9.693, -1.933, 10.754], [-4.899, 0.95, 10.708], [-6.46, -1.877, 10.801], [-4.897, -4.635, 10.904], [-3.217, 3.798, 12.288], [-2.372, -0.814, 12.672], [-9.917, -2.413, 13.144], [-6.081, -1.545, 13.114], [-5.224, -4.506, 13.378], [-4.631, 1.985, 13.702], [-8.85, -5.349, 13.077], [-7.598, -3.398, 14.253], [-3.75, -2.537, 14.261], [-3.112, 3.982, 14.572], [-5.702, -2.761, 15.915], [-9.477, -3.591, 16.081], [-1.9, -1.911, 15.973], [-4.17, -0.564, 15.934], [-0.53, 0.441, 15.964], [-7.996, -1.417, 15.987], [-7.233, -4.727, 16.742], [-2.828, 2.726, 16.911], [-6.71, 1.774, 16.813], [-5.821, -2.234, 18.627], [-9.59, -3.134, 18.737], [-2.032, -1.304, 18.668], [-8.259, 0.175, 19.704], [-8.779, -6.369, 19.702], [-4.507, 1.096, 19.705], [-7.334, -4.141, 19.74], [-3.028, 3.323, 19.742], [-3.578, -3.21, 19.728], [-5.422, -3.756, 21.718], [-9.215, -4.683, 21.691], [-4.916, 2.787, 21.704], [-7.737, -2.444, 21.715], [-3.458, 5.027, 21.704], [-3.993, -1.51, 21.698], [-6.957, -5.674, 22.724], [-2.654, 1.809, 22.716], [-6.428, 0.874, 22.78], [-5.56, -3.15, 24.544], [-9.35, -4.096, 24.486], [-5.044, 3.378, 24.506]]}, "structure_relaxed_in_r2scan": {"lattice_angstrom": [[-3.239, 5.61, 0.0], [-8.097, -8.415, 0.0], [1.849, 1.558, 41.235]], "species": ["Bi", "Bi", "Bi", "Ni", "Ni", "Ni", "Ni", "Ni", "Ni", "Bi", "Bi", "Bi", "Bi", "Bi", "Bi", "Zn", "Zn", "Zn", "Zn", "Zn", "O", "O", "Zn", "O", "Zn", "Zn", "O", "O", "O", "O", "O", "Zn", "Zn", "Zn", "Zn", "Zn", "Zn", "Zn", "Zn", "O", "O", "O", "O", "O", "O", "O", "O", "Zn", "Zn", "Zn", "Zn", "Zn", "Zn", "Zn", "Zn", "O", "O", "O", "O", "O", "O", "O", "O", "Zn", "Zn", "Zn", "Zn", "Zn", "Zn", "Zn", "Zn", "O", "O", "O", "O", "O", "O", "O", "O", "Zn", "Zn", "Zn", "Zn", "Zn", "Zn", "Zn", "Zn", "O", "O", "O", "O", "O", "O", "O", "O", "Zn", "Zn", "Zn", "Zn", "Zn", "Zn", "Zn", "Zn", "O", "O", "O", "O", "O", "O", "O", "O", "Zn", "Zn", "Zn", "Zn", "Zn", "Zn", "Zn", "Zn", "O", "O", "O", "O", "O", "O", "O", "O", "Zn", "Zn", "Zn", "Zn", "Zn", "Zn", "Zn", "Zn", "O", "O", "O", "O", "O", "O", "O", "O", "Zn", "Zn", "Zn", "Zn", "Zn", "Zn", "Zn", "Zn", "O", "O", "O", "O", "O", "O", "O", "O", "Ni", "Bi", "Bi", "Bi", "Bi", "Bi", "Bi", "Ni", "Ni", "Ni", "Ni", "Ni", "Ni", "Bi", "Bi", "Bi", "Bi", "Bi", "Bi", "Bi", "Bi", "Bi", "Bi", "Bi", "Bi", "Ni", "Ni", "Ni", "Ni", "Ni", "Ni", "Bi", "Bi", "Bi", "Bi", "Bi", "Bi", "Bi", "Bi", "Bi"], "cartesian_positions_angstrom": [[-2.193, -0.597, -16.028], [-9.709, -2.39, -15.967], [-6.007, -1.518, -15.949], [-0.703, 1.628, -15.65], [-4.559, 0.654, -15.66], [-8.287, -0.203, -15.511], [-2.708, 1.381, -14.217], [-7.03, -6.004, -13.94], [-6.45, 0.389, -13.87], [-4.99, 2.544, -13.56], [-5.502, -3.911, -13.489], [-9.419, -4.93, -13.502], [-4.119, -0.597, -13.225], [-0.461, 0.424, -13.252], [-8.028, -1.53, -13.164], [-6.466, 0.042, -11.046], [-6.484, -5.621, -11.013], [-9.708, -5.589, -10.788], [-4.856, 2.8, -10.768], [-3.262, 0.025, -10.613], [-6.435, -1.82, -10.159], [-4.853, -4.735, -10.184], [-4.862, -2.85, -10.712], [-8.041, -4.689, -10.148], [-0.023, 0.008, -10.506], [-8.081, -2.794, -10.536], [-9.725, -1.835, -10.105], [-3.24, 3.726, -10.09], [-3.243, -1.887, -10.114], [-4.918, 0.939, -10.112], [-1.66, 0.981, -10.05], [-4.854, -4.705, -8.203], [-8.067, -4.691, -8.141], [-4.901, 0.934, -8.13], [-3.238, 3.723, -8.085], [-6.447, -1.838, -8.153], [-9.71, -1.837, -8.095], [-3.24, -1.885, -8.111], [-1.646, 0.958, -8.048], [-8.08, -2.8, -7.562], [-4.863, -2.831, -7.543], [-3.24, 5.616, -7.526], [-3.267, -0.005, -7.518], [-9.696, -5.584, -7.492], [-4.859, 2.8, -7.499], [-6.463, -5.596, -7.494], [-6.496, -0.0, -7.496], [-8.089, -2.802, -5.554], [-6.486, -0.002, -5.516], [-4.866, 2.802, -5.51], [-6.47, -5.602, -5.512], [-4.864, -2.814, -5.548], [-3.252, -0.004, -5.52], [-9.71, -5.599, -5.501], [0.002, 0.004, -5.522], [-9.709, -1.873, -4.924], [-4.856, -4.67, -4.906], [-3.25, -1.873, -4.919], [-8.091, -4.663, -4.915], [-6.477, -1.876, -4.921], [-4.863, 0.934, -4.911], [-3.243, 3.744, -4.916], [-1.624, 0.934, -4.923], [-9.716, -1.87, -2.929], [-4.858, -4.675, -2.929], [-3.239, -1.87, -2.929], [-8.097, -4.675, -2.929], [-6.478, -1.87, -2.929], [-4.858, 0.935, -2.929], [-3.239, 3.74, -2.929], [-1.619, 0.935, -2.929], [-8.097, -2.805, -2.296], [-6.478, 0.0, -2.296], [-4.858, 2.805, -2.296], [-6.478, -5.61, -2.296], [-4.858, -2.805, -2.296], [-3.239, 0.0, -2.296], [-9.716, -5.61, -2.296], [0.0, 0.0, -2.296], [-8.097, -2.805, -0.316], [-6.478, 0.0, -0.316], [-4.858, 2.805, -0.316], [-6.478, -5.61, -0.316], [-4.858, -2.805, -0.316], [-3.239, 0.0, -0.316], [-9.716, -5.61, -0.316], [0.0, 0.0, -0.316], [-9.716, -1.87, 0.316], [-4.858, -4.675, 0.316], [-3.239, -1.87, 0.316], [-8.097, -4.675, 0.316], [-6.478, -1.87, 0.316], [-4.858, 0.935, 0.316], [-3.239, 3.74, 0.316], [-1.619, 0.935, 0.316], [-9.716, -1.87, 2.296], [-4.858, -4.675, 2.296], [-3.239, -1.87, 2.296], [-8.097, -4.675, 2.296], [-6.478, -1.87, 2.296], [-4.858, 0.935, 2.296], [-3.239, 3.74, 2.296], [-1.619, 0.935, 2.296], [-8.097, -2.805, 2.929], [-6.478, 0.0, 2.929], [-4.858, 2.805, 2.929], [-6.478, -5.61, 2.929], [-4.858, -2.805, 2.929], [-3.239, 0.0, 2.929], [-9.716, -5.61, 2.929], [0.0, 0.0, 2.929], [-8.085, -2.802, 4.917], [-6.498, -0.008, 4.918], [-4.866, 2.812, 4.911], [-6.47, -5.612, 4.915], [-4.875, -2.807, 4.914], [-3.253, 0.006, 4.911], [-9.709, -5.6, 4.916], [0.019, 0.006, 4.916], [-9.694, -1.864, 5.55], [-4.865, -4.668, 5.568], [-3.258, -1.87, 5.509], [-8.08, -4.669, 5.534], [-6.478, -1.868, 5.581], [-4.883, 0.935, 5.508], [-3.24, 3.741, 5.505], [-1.618, 0.934, 5.48], [-4.921, 0.94, 7.487], [-9.663, -1.865, 7.542], [-3.271, -1.857, 7.486], [-4.869, -4.655, 7.557], [-1.616, 0.925, 7.458], [-6.474, -1.865, 7.578], [-3.246, 3.745, 7.495], [-8.056, -4.668, 7.517], [-9.698, -5.608, 8.03], [-11.317, -2.786, 8.051], [-4.888, 2.818, 8.064], [-3.27, 0.024, 8.03], [-8.071, -2.825, 8.222], [-6.464, -5.611, 8.213], [-4.848, -2.793, 8.224], [-6.51, 0.004, 8.199], [-8.103, -8.358, 10.034], [-9.696, -5.685, 9.989], [-4.926, 2.792, 10.044], [-3.32, 0.148, 9.994], [-8.064, -2.863, 10.227], [-6.453, -5.649, 10.205], [-4.809, -2.752, 10.213], [-6.508, 0.047, 10.202], [-3.23, 3.732, 10.434], [-1.636, 0.905, 10.606], [-8.125, -4.767, 10.825], [-3.192, -1.725, 10.748], [-9.697, -1.92, 10.765], [-4.906, 0.985, 10.71], [-6.462, -1.852, 10.825], [-4.901, -4.617, 10.904], [-3.221, 3.78, 12.294], [-2.415, -0.872, 12.764], [-10.007, -2.454, 13.191], [-6.13, -1.546, 13.171], [-5.205, -4.513, 13.3], [-4.652, 1.912, 13.585], [-8.811, -5.32, 13.021], [-7.637, -3.379, 14.235], [-3.776, -2.556, 14.25], [-3.219, 3.952, 14.577], [-5.749, -2.704, 15.875], [-9.54, -3.575, 15.999], [-1.97, -1.887, 15.943], [-4.23, -0.555, 15.997], [-0.586, 0.409, 16.095], [-8.046, -1.431, 16.047], [-7.266, -4.703, 16.596], [-2.892, 2.751, 16.893], [-6.751, 1.794, 16.724], [-5.81, -2.372, 18.756], [-9.548, -3.258, 18.783], [-2.044, -1.424, 18.76], [-8.244, 0.093, 19.592], [-8.74, -6.445, 19.605], [-4.477, 1.003, 19.607], [-7.317, -4.228, 19.919], [-3.001, 3.251, 19.818], [-3.556, -3.305, 19.89], [-5.452, -3.614, 21.601], [-9.236, -4.581, 21.584], [-4.899, 2.906, 21.571], [-7.779, -2.347, 21.825], [-3.458, 5.118, 21.757], [-3.983, -1.41, 21.814], [-6.962, -5.571, 22.502], [-2.65, 1.9, 22.512], [-6.432, 0.963, 22.436], [-5.449, -3.316, 24.61], [-9.256, -4.246, 24.561], [-4.961, 3.208, 24.565]]}}, {"contact_face": "(100)", "contact_strains_percent": [6.3, 0.9], "area_angstrom2": 72.7, "formula": "Bi36Ni18O72Zn72", "electron_barrier_eV": 1.07, "hole_barrier_eV": 1.43, "interface_energy_J_per_m2": 1.12, "rough_electron_barrier_at_the_opposite_face_eV": -0.81, "k_mesh": [6, 2, 1], "largest_force_eV_per_angstrom": 0.093, "relaxation_settled": true, "thickest_mixed_layer_angstrom": 0.0, "contact_atoms": 54, "contact_atoms_over_3.6_angstrom_from_the_semiconductors": 42, "structure_from_the_learned_potential": {"lattice_angstrom": [[4.858, 2.805, 0.0], [-6.478, 11.219, 0.0], [5.53, -3.09, 42.206]], "species": ["Bi", "Bi", "Bi", "Ni", "Ni", "Ni", "Ni", "Ni", "Ni", "Bi", "Bi", "Bi", "Bi", "Bi", "Bi", "O", "O", "O", "Zn", "Zn", "Zn", "Zn", "Zn", "Zn", "O", "Zn", "Zn", "O", "O", "O", "O", "Zn", "Zn", "O", "O", "O", "Zn", "O", "Zn", "Zn", "O", "O", "O", "O", "Zn", "Zn", "Zn", "Zn", "Zn", "Zn", "Zn", "Zn", "Zn", "Zn", "Zn", "O", "O", "O", "O", "O", "O", "O", "O", "Zn", "Zn", "Zn", "Zn", "Zn", "Zn", "Zn", "Zn", "O", "O", "O", "O", "O", "O", "O", "O", "Zn", "Zn", "Zn", "Zn", "Zn", "Zn", "Zn", "Zn", "O", "O", "O", "O", "O", "O", "O", "O", "Zn", "Zn", "Zn", "Zn", "Zn", "Zn", "Zn", "Zn", "O", "O", "O", "O", "O", "O", "O", "O", "Zn", "Zn", "Zn", "Zn", "Zn", "Zn", "Zn", "Zn", "O", "O", "O", "O", "O", "O", "O", "O", "Zn", "Zn", "Zn", "Zn", "Zn", "Zn", "Zn", "Zn", "O", "O", "O", "O", "O", "O", "O", "O", "Zn", "Zn", "Zn", "Zn", "Zn", "Zn", "Zn", "Zn", "O", "O", "O", "O", "O", "O", "O", "O", "Bi", "Bi", "Bi", "Bi", "Bi", "Bi", "Ni", "Ni", "Ni", "Ni", "Ni", "Ni", "Bi", "Bi", "Bi", "Bi", "Bi", "Bi", "Bi", "Bi", "Bi", "Bi", "Bi", "Bi", "Ni", "Ni", "Ni", "Ni", "Ni", "Ni", "Bi", "Bi", "Bi", "Bi", "Bi", "Bi", "Bi", "Bi", "Bi"], "cartesian_positions_angstrom": [[0.69, 3.54, -16.136], [-1.469, 7.298, -16.134], [-3.631, 11.018, -16.146], [-1.649, 2.188, -15.242], [-3.81, 5.941, -15.245], [-5.956, 9.682, -15.255], [0.576, 5.97, -14.801], [2.75, 2.267, -14.837], [-1.524, 9.726, -14.841], [0.305, 0.798, -13.781], [-1.746, 4.635, -13.838], [-4.049, 8.314, -13.771], [1.848, 4.255, -13.118], [-2.55, 11.649, -13.239], [-0.274, 7.927, -13.121], [-3.223, 9.37, -10.124], [-0.056, 3.715, -10.126], [1.635, 0.96, -10.129], [1.573, 8.41, -10.83], [-1.659, 2.787, -10.821], [-6.452, 11.258, -10.843], [-4.821, 8.435, -10.841], [-1.606, 8.423, -10.608], [-0.03, 5.605, -10.538], [-1.681, 6.527, -10.125], [-3.187, 11.261, -10.546], [1.622, 2.832, -10.626], [1.605, 6.552, -10.12], [3.278, 3.736, -10.092], [0.007, 9.405, -10.087], [-1.534, 12.215, -10.107], [3.255, 3.745, -8.09], [1.622, 6.554, -8.099], [1.618, 2.818, -7.534], [-0.011, 5.61, -7.553], [-3.219, 11.24, -7.55], [-1.581, 12.184, -8.095], [-1.614, 8.418, -7.536], [-1.65, 6.543, -8.083], [0.009, 9.373, -8.086], [-4.844, 8.429, -7.497], [-1.634, 2.806, -7.508], [0.013, 0.018, -7.5], [-3.251, 5.607, -7.505], [1.617, 0.945, -8.09], [-0.021, 3.724, -8.085], [-3.239, 9.355, -8.085], [0.004, 11.225, -5.496], [-3.232, 11.226, -5.528], [1.616, 8.414, -5.501], [-1.618, 8.418, -5.519], [3.234, 5.611, -5.503], [-0.003, 5.61, -5.53], [0.004, 0.006, -5.498], [1.62, 2.809, -5.517], [-1.619, 12.159, -4.923], [1.629, 0.941, -4.928], [-0.002, 9.353, -4.923], [-3.232, 9.361, -4.929], [1.611, 6.542, -4.926], [-1.618, 6.548, -4.931], [3.237, 3.742, -4.923], [-0.0, 3.745, -4.931], [-1.619, 12.154, -2.929], [1.619, 0.935, -2.929], [0.0, 9.35, -2.929], [-3.239, 9.35, -2.929], [1.619, 6.545, -2.929], [-1.619, 6.545, -2.929], [3.239, 3.74, -2.929], [0.0, 3.74, -2.929], [0.0, 11.219, -2.296], [-3.239, 11.219, -2.296], [1.619, 8.415, -2.296], [-1.619, 8.415, -2.296], [3.239, 5.61, -2.296], [0.0, 5.61, -2.296], [0.0, 0.0, -2.296], [1.619, 2.805, -2.296], [0.0, 11.219, -0.316], [-3.239, 11.219, -0.316], [1.619, 8.415, -0.316], [-1.619, 8.415, -0.316], [3.239, 5.61, -0.316], [0.0, 5.61, -0.316], [0.0, 0.0, -0.316], [1.619, 2.805, -0.316], [-1.619, 12.154, 0.316], [1.619, 0.935, 0.316], [0.0, 9.35, 0.316], [-3.239, 9.35, 0.316], [1.619, 6.545, 0.316], [-1.619, 6.545, 0.316], [3.239, 3.74, 0.316], [0.0, 3.74, 0.316], [-1.619, 12.154, 2.296], [1.619, 0.935, 2.296], [0.0, 9.35, 2.296], [-3.239, 9.35, 2.296], [1.619, 6.545, 2.296], [-1.619, 6.545, 2.296], [3.239, 3.74, 2.296], [0.0, 3.74, 2.296], [0.0, 11.219, 2.929], [-3.239, 11.219, 2.929], [1.619, 8.415, 2.929], [-1.619, 8.415, 2.929], [3.239, 5.61, 2.929], [0.0, 5.61, 2.929], [0.0, 0.0, 2.929], [1.619, 2.805, 2.929], [0.015, 11.214, 4.914], [-3.241, 11.203, 4.908], [1.626, 8.425, 4.914], [-1.615, 8.413, 4.919], [3.234, 5.612, 4.911], [-0.012, 5.61, 4.908], [0.003, -0.012, 4.911], [1.599, 2.789, 4.901], [-1.617, 12.138, 5.514], [1.623, 0.924, 5.53], [0.004, 9.348, 5.548], [-3.232, 9.343, 5.562], [1.61, 6.55, 5.514], [-1.618, 6.549, 5.562], [3.226, 3.729, 5.482], [-0.004, 3.743, 5.53], [-1.624, 12.114, 7.488], [1.589, 6.549, 7.488], [3.183, 3.7, 7.446], [0.007, 9.346, 7.535], [-4.841, 12.139, 7.518], [0.003, 3.751, 7.517], [-1.603, 6.556, 7.558], [-3.213, 9.345, 7.558], [-1.645, 14.01, 8.024], [3.22, 5.584, 8.023], [1.595, 2.783, 8.142], [-4.857, 8.416, 8.145], [-3.23, 5.599, 8.144], [-3.23, 11.22, 8.174], [0.012, 5.606, 8.174], [-1.594, 8.422, 8.191], [4.734, 2.826, 9.956], [3.206, 5.474, 9.954], [-4.856, 8.487, 10.112], [-3.164, 5.556, 10.11], [1.538, 2.746, 10.166], [0.008, 5.602, 10.194], [-3.232, 11.214, 10.193], [-1.593, 8.42, 10.211], [3.161, 3.684, 10.715], [-4.933, 12.07, 10.688], [-0.099, 3.701, 10.687], [-1.614, 12.219, 10.79], [1.688, 6.5, 10.79], [-3.219, 9.348, 10.762], [0.074, 9.381, 10.802], [-1.602, 6.548, 10.761], [-1.615, 3.57, 12.712], [-5.78, 10.807, 12.711], [-3.663, 7.207, 12.745], [2.166, 3.09, 13.384], [-0.148, 6.777, 13.566], [-2.271, 10.463, 13.562], [-0.424, 1.591, 14.416], [-2.499, 5.402, 14.494], [-4.639, 9.114, 14.493], [-0.2, 9.199, 14.892], [1.881, 5.426, 14.878], [-2.423, 12.892, 14.872], [-0.409, 3.998, 15.76], [-4.803, 11.622, 15.762], [-2.577, 7.829, 15.863], [3.12, 3.635, 16.58], [1.014, 7.382, 16.605], [-1.167, 11.16, 16.602], [0.512, 2.136, 18.985], [-1.633, 5.886, 18.992], [-3.793, 9.63, 18.996], [2.011, 5.491, 19.849], [-0.145, 9.235, 19.852], [-2.309, 12.973, 19.853], [-0.411, 4.094, 20.718], [-2.57, 7.837, 20.72], [-4.736, 11.576, 20.728], [4.046, 4.177, 21.172], [1.892, 7.917, 21.171], [-0.272, 11.656, 21.172], [1.654, 2.792, 22.012], [-0.501, 6.534, 22.012], [-2.666, 10.272, 22.016], [3.137, 6.138, 22.92], [0.97, 9.885, 22.921], [-1.199, 13.615, 22.925], [0.468, 4.615, 25.193], [-1.702, 8.351, 25.203], [-3.875, 12.083, 25.243]]}, "structure_relaxed_in_r2scan": {"lattice_angstrom": [[4.858, 2.805, 0.0], [-6.478, 11.219, 0.0], [5.588, -3.072, 42.178]], "species": ["Bi", "Bi", "Bi", "Ni", "Ni", "Ni", "Ni", "Ni", "Ni", "Bi", "Bi", "Bi", "Bi", "Bi", "Bi", "O", "O", "O", "Zn", "Zn", "Zn", "Zn", "Zn", "Zn", "O", "Zn", "Zn", "O", "O", "O", "O", "Zn", "Zn", "O", "O", "O", "Zn", "O", "Zn", "Zn", "O", "O", "O", "O", "Zn", "Zn", "Zn", "Zn", "Zn", "Zn", "Zn", "Zn", "Zn", "Zn", "Zn", "O", "O", "O", "O", "O", "O", "O", "O", "Zn", "Zn", "Zn", "Zn", "Zn", "Zn", "Zn", "Zn", "O", "O", "O", "O", "O", "O", "O", "O", "Zn", "Zn", "Zn", "Zn", "Zn", "Zn", "Zn", "Zn", "O", "O", "O", "O", "O", "O", "O", "O", "Zn", "Zn", "Zn", "Zn", "Zn", "Zn", "Zn", "Zn", "O", "O", "O", "O", "O", "O", "O", "O", "Zn", "Zn", "Zn", "Zn", "Zn", "Zn", "Zn", "Zn", "O", "O", "O", "O", "O", "O", "O", "O", "Zn", "Zn", "Zn", "Zn", "Zn", "Zn", "Zn", "Zn", "O", "O", "O", "O", "O", "O", "O", "O", "Zn", "Zn", "Zn", "Zn", "Zn", "Zn", "Zn", "Zn", "O", "O", "O", "O", "O", "O", "O", "O", "Bi", "Bi", "Bi", "Bi", "Bi", "Bi", "Ni", "Ni", "Ni", "Ni", "Ni", "Ni", "Bi", "Bi", "Bi", "Bi", "Bi", "Bi", "Bi", "Bi", "Bi", "Bi", "Bi", "Bi", "Ni", "Ni", "Ni", "Ni", "Ni", "Ni", "Bi", "Bi", "Bi", "Bi", "Bi", "Bi", "Bi", "Bi", "Bi"], "cartesian_positions_angstrom": [[0.684, 3.561, -16.064], [-1.466, 7.282, -16.061], [-3.638, 11.029, -16.05], [-1.713, 2.16, -15.28], [-3.873, 5.91, -15.274], [-5.974, 9.677, -15.295], [0.644, 6.016, -14.785], [2.839, 2.345, -14.796], [-1.441, 9.761, -14.792], [0.31, 0.813, -13.854], [-1.748, 4.635, -13.934], [-4.037, 8.331, -13.849], [1.858, 4.31, -13.086], [-2.492, 11.697, -13.21], [-0.225, 7.919, -13.087], [-3.223, 9.359, -10.132], [-0.066, 3.711, -10.14], [1.626, 0.956, -10.135], [1.567, 8.404, -10.87], [-1.663, 2.776, -10.867], [-6.454, 11.242, -10.889], [-4.83, 8.436, -10.888], [-1.605, 8.42, -10.654], [-0.024, 5.603, -10.58], [-1.683, 6.515, -10.14], [-3.191, 11.256, -10.563], [1.621, 2.827, -10.66], [1.603, 6.545, -10.118], [3.284, 3.717, -10.102], [-0.0, 9.413, -10.098], [-1.534, 12.209, -10.1], [3.257, 3.74, -8.124], [1.621, 6.552, -8.124], [1.613, 2.817, -7.534], [-0.017, 5.606, -7.549], [-3.224, 11.235, -7.552], [-1.578, 12.184, -8.117], [-1.617, 8.412, -7.534], [-1.655, 6.538, -8.118], [0.006, 9.375, -8.122], [-4.845, 8.426, -7.485], [-1.637, 2.8, -7.501], [0.01, 0.015, -7.486], [-3.256, 5.606, -7.5], [1.608, 0.942, -8.118], [-0.03, 3.721, -8.118], [-3.243, 9.347, -8.115], [0.006, 11.225, -5.501], [-3.232, 11.227, -5.543], [1.616, 8.415, -5.512], [-1.617, 8.416, -5.532], [3.234, 5.611, -5.512], [-0.004, 5.611, -5.542], [0.004, 0.007, -5.502], [1.619, 2.811, -5.532], [-1.62, 12.158, -4.916], [1.631, 0.943, -4.923], [-0.003, 9.351, -4.916], [-3.229, 9.362, -4.922], [1.61, 6.542, -4.92], [-1.618, 6.547, -4.924], [3.235, 3.741, -4.916], [-0.0, 3.744, -4.925], [-1.619, 12.154, -2.929], [1.619, 0.935, -2.929], [0.0, 9.35, -2.929], [-3.239, 9.35, -2.929], [1.619, 6.545, -2.929], [-1.619, 6.545, -2.929], [3.239, 3.74, -2.929], [0.0, 3.74, -2.929], [0.0, 11.219, -2.296], [-3.239, 11.219, -2.296], [1.619, 8.415, -2.296], [-1.619, 8.415, -2.296], [3.239, 5.61, -2.296], [0.0, 5.61, -2.296], [0.0, 0.0, -2.296], [1.619, 2.805, -2.296], [0.0, 11.219, -0.316], [-3.239, 11.219, -0.316], [1.619, 8.415, -0.316], [-1.619, 8.415, -0.316], [3.239, 5.61, -0.316], [0.0, 5.61, -0.316], [0.0, 0.0, -0.316], [1.619, 2.805, -0.316], [-1.619, 12.154, 0.316], [1.619, 0.935, 0.316], [0.0, 9.35, 0.316], [-3.239, 9.35, 0.316], [1.619, 6.545, 0.316], [-1.619, 6.545, 0.316], [3.239, 3.74, 0.316], [0.0, 3.74, 0.316], [-1.619, 12.154, 2.296], [1.619, 0.935, 2.296], [0.0, 9.35, 2.296], [-3.239, 9.35, 2.296], [1.619, 6.545, 2.296], [-1.619, 6.545, 2.296], [3.239, 3.74, 2.296], [0.0, 3.74, 2.296], [0.0, 11.219, 2.929], [-3.239, 11.219, 2.929], [1.619, 8.415, 2.929], [-1.619, 8.415, 2.929], [3.239, 5.61, 2.929], [0.0, 5.61, 2.929], [0.0, 0.0, 2.929], [1.619, 2.805, 2.929], [0.034, 11.221, 4.919], [-3.222, 11.21, 4.913], [1.642, 8.437, 4.918], [-1.597, 8.424, 4.925], [3.248, 5.622, 4.915], [0.003, 5.622, 4.913], [0.02, -0.004, 4.915], [1.614, 2.798, 4.905], [-1.597, 12.143, 5.509], [1.642, 0.931, 5.521], [0.02, 9.357, 5.553], [-3.214, 9.35, 5.563], [1.624, 6.563, 5.507], [-1.603, 6.56, 5.562], [3.243, 3.738, 5.471], [0.011, 3.755, 5.52], [-1.588, 12.128, 7.486], [1.618, 6.572, 7.484], [3.215, 3.717, 7.439], [0.038, 9.364, 7.545], [-4.81, 12.153, 7.512], [0.03, 3.771, 7.511], [-1.574, 6.576, 7.562], [-3.182, 9.362, 7.563], [-1.615, 14.023, 8.011], [3.246, 5.602, 8.006], [1.624, 2.799, 8.117], [-4.824, 8.434, 8.157], [-3.199, 5.617, 8.155], [-3.196, 11.237, 8.168], [0.042, 5.627, 8.166], [-1.564, 8.439, 8.199], [4.789, 2.874, 9.944], [3.27, 5.5, 9.938], [-4.791, 8.519, 10.126], [-3.105, 5.593, 10.123], [1.586, 2.776, 10.138], [0.063, 5.607, 10.182], [-3.2, 11.261, 10.184], [-1.545, 8.447, 10.222], [3.206, 3.712, 10.692], [-4.892, 12.107, 10.66], [-0.052, 3.718, 10.656], [-1.562, 12.254, 10.798], [1.742, 6.524, 10.797], [-3.158, 9.397, 10.764], [0.129, 9.411, 10.803], [-1.532, 6.574, 10.763], [-1.669, 3.585, 12.726], [-5.794, 10.742, 12.727], [-3.724, 7.171, 12.826], [2.013, 2.999, 13.416], [-0.282, 6.713, 13.511], [-2.398, 10.378, 13.516], [-0.517, 1.539, 14.427], [-2.657, 5.318, 14.551], [-4.789, 9.018, 14.554], [-0.322, 9.132, 14.891], [1.813, 5.384, 14.804], [-2.496, 12.856, 14.804], [-0.496, 3.94, 15.792], [-4.906, 11.584, 15.796], [-2.683, 7.761, 15.915], [2.968, 3.551, 16.526], [0.819, 7.25, 16.572], [-1.377, 11.063, 16.576], [0.465, 2.112, 19.02], [-1.699, 5.836, 19.007], [-3.856, 9.593, 19.004], [1.971, 5.48, 19.896], [-0.177, 9.211, 19.889], [-2.324, 12.961, 19.887], [-0.454, 4.068, 20.725], [-2.609, 7.816, 20.707], [-4.767, 11.555, 20.728], [4.064, 4.192, 21.236], [1.914, 7.931, 21.242], [-0.241, 11.669, 21.232], [1.66, 2.788, 22.0], [-0.509, 6.538, 21.996], [-2.671, 10.276, 22.002], [3.138, 6.152, 22.952], [0.989, 9.888, 22.943], [-1.183, 13.62, 22.948], [0.462, 4.633, 25.141], [-1.667, 8.326, 25.138], [-3.839, 12.096, 25.176]]}}], "run_times": ["structure search with the learned potential PET-MAD, 2 runs (198 to 199 atoms): 970 to 999 s each on 16 vCPUs (AMD EPYC).", "r²SCAN relaxation in our DFT code, 2 runs (198 to 199 atoms): 610 to 612 s each on 16 vCPUs (Intel Xeon).", "r²SCAN single point in our DFT code (199 atoms): 1,120 s on 16 vCPUs (Intel Xeon).", "r²SCAN single point in our DFT code (198 atoms): 188 s on 60 vCPUs (Intel Xeon)."]}